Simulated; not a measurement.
{"material": "amorphous Al₈₀Zr₂₀ oxide", "family": "silicate glasses and oxynitrides", "design": {"base": "Al", "second": "Zr", "second_percent": 20, "third": null, "third_percent": 0, "fourth": null, "fourth_percent": 0, "nitrogen": 0}, "nominal_atomic_percent": {"Al": 30.77, "O": 61.54, "Zr": 7.69}, "method": "One cell of this glass, which learned potentials quenched from the melt and DFT then relaxed. One cell's values scatter about the glass's. Springs kept the hot anions from pairing. So fast a quench leaves more disorder than a real glass has, and the composition may really crystallise or unmix. VASP then calculated the cells in r²SCAN+rVV10 at one k-point, without spin. A cell counts as relaxed if no force is over 0.15 eV/Å. A learned potential proposes how the ions follow a strain or a field, and directions in which it slides are pinned. That can leave one cell's modulus a fifth too high. The moduli are Voigt's averages, an upper bound. Neighbours are counted within 1.32 times the cation's usual distance to its three nearest anions, and their means are over the cations. The mean bond length averages each kind of bond's median. The formation energy is from the elements' crystals and molecules, whose runs had their own cutoff and k-meshes, with no correction. The electrons' responses are plain r²SCAN's. The spectrum is of independent electrons on a finer mesh, with the empty bands raised by HSE06's shift. Tauc's line is fitted where α is 30,000 to 200,000 per cm, and no gap is given where it ends well below the cells' lowest transitions. The index is at 633 nm, from ε∞ in a finite field, with that spectrum's dispersion.", "check_against_measurements": {"summary": "Against measurements on dense films and bulk glasses of oxides and oxynitrides, this method's mean error, and its root-mean-square error in a change, were: density 1% low and 5% (45 cases); Young's modulus 18% low and 21% (29 cases); index 1% high and 3% (34 cases); dielectric constant κ 3% low and 37% (76 cases); Tauc gap 13% low and 23% (31 cases, and 1 with no value). Over amorphous materials of all sorts, they were 1% high and 2% for 50 bond lengths, and 1% high and 13% for 53 coordination numbers. No formation energy or thermal conductivity was compared.", "properties": {"density": {"bar": "met", "least_change_taken_as_resolved": "12%"}, "Young's modulus": {"bar": "missed, with an error in a change of 21% (23% among films), against a bar of 11% and 64% for predicting no change", "least_change_taken_as_resolved": "26%"}, "refractive index": {"bar": "missed, with an error in a change of 4.1% among films, against a bar of 3.5% and 19% for predicting no change", "least_change_taken_as_resolved": "7%"}, "dielectric constant κ": {"bar": "missed, with an error in a change of 37% (45% among films), against a bar of 15% and 90% for predicting no change", "least_change_taken_as_resolved": "57%"}, "Tauc gap": {"bar": "missed, with an error in a change of 23%, against a bar of 9% and 39% for predicting no change", "least_change_taken_as_resolved": "26%"}, "mean bond length": {"bar": "missed, with an error in a change of 2.7% among films, against a bar of 2% and 22% for predicting no change", "least_change_taken_as_resolved": "4%"}, "mean coordination number": {"bar": "missed, with an error in a change of 13% (15% among films), against a bar of 10% and 69% for predicting no change", "least_change_taken_as_resolved": "17%"}}}, "atoms_in_the_cell": {"Al": 30, "O": 61, "Zr": 8}, "density_g_per_cm3": 3.67, "youngs_modulus_gpa": 125.069, "mean_coordination": 5.0, "mean_bond_length_angstrom": 1.899, "formation_energy_ev_per_atom": -3.296, "static_dielectric_constant": 12.975, "refractive_index": 1.785, "tauc_gap_ev": 5.541, "bulk_modulus_gpa": 106.238, "shear_modulus_gpa": 47.963, "electronic_dielectric_constant": 3.122, "hse06_gap_between_levels_at_gamma_ev": 5.709, "failures": [], "structure_from_the_learned_potential": {"cubic_cell_side_angstrom": 10.431, "positions_angstrom": {"Al": [[10.362, 4.529, 9.678], [0.189, 1.557, 0.012], [7.056, 3.357, 5.581], [3.882, 1.566, 1.708], [9.672, 7.921, 6.703], [3.196, 9.471, 1.854], [10.025, 4.75, 4.197], [3.045, 1.968, 9.118], [3.315, 10.224, 6.594], [2.359, 3.704, 4.245], [8.372, 5.825, 6.242], [6.039, 2.362, 8.038], [9.347, 7.298, 9.316], [5.48, 6.987, 2.032], [5.155, 3.955, 2.634], [6.829, 2.047, 0.518], [3.158, 6.722, 3.061], [7.644, 3.161, 2.859], [1.249, 8.39, 4.878], [1.748, 0.758, 4.171], [8.268, 10.027, 9.237], [9.291, 0.97, 2.682], [5.748, 4.79, 10.275], [3.296, 2.832, 6.572], [5.25, 10.314, 9.758], [10.22, 3.278, 6.644], [3.818, 7.875, 8.197], [1.984, 7.138, 0.195], [3.274, 5.214, 9.114], [1.907, 5.936, 6.071]], "O": [[0.326, 7.525, 10.301], [5.087, 3.117, 6.705], [10.086, 3.725, 8.243], [6.902, 0.476, 10.084], [2.628, 9.158, 7.823], [0.867, 7.359, 6.303], [8.898, 3.946, 5.586], [8.129, 1.861, 4.067], [9.394, 6.32, 4.801], [8.252, 2.045, 1.574], [6.668, 4.274, 1.565], [6.244, 6.428, 0.542], [2.925, 0.529, 2.823], [2.915, 2.358, 0.478], [6.548, 3.216, 9.585], [0.319, 3.268, 0.464], [9.47, 7.224, 2.344], [7.805, 7.583, 6.072], [1.204, 8.813, 3.17], [3.326, 4.528, 5.522], [4.929, 7.412, 6.704], [2.473, 2.173, 5.043], [2.442, 6.898, 4.606], [2.154, 6.218, 1.741], [1.062, 4.238, 3.188], [9.053, 5.623, 10.215], [8.38, 8.518, 10.145], [0.062, 0.536, 1.393], [6.28, 3.591, 3.999], [9.848, 9.161, 5.377], [10.009, 8.887, 8.142], [6.944, 7.178, 2.946], [2.026, 8.862, 0.769], [8.828, 9.685, 2.735], [2.966, 3.555, 8.261], [7.747, 10.059, 7.524], [4.146, 8.098, 2.442], [6.817, 5.03, 6.263], [2.745, 1.285, 7.341], [7.272, 9.728, 4.9], [1.567, 1.007, 9.468], [0.065, 1.154, 3.981], [4.619, 5.681, 2.928], [2.941, 6.114, 7.496], [4.905, 10.275, 6.042], [9.578, 0.765, 9.271], [8.826, 4.496, 2.881], [1.575, 5.258, 9.906], [3.455, 3.327, 2.819], [10.305, 1.467, 6.664], [0.868, 4.445, 5.685], [2.046, 9.921, 5.396], [4.025, 4.619, 0.346], [7.347, 2.071, 6.777], [3.45, 7.034, 9.7], [5.13, 5.242, 8.616], [5.508, 2.201, 1.751], [5.241, 8.984, 8.646], [4.326, 10.398, 0.817], [4.77, 1.383, 8.908], [9.208, 6.458, 7.718]], "Zr": [[8.62, 0.637, 5.61], [8.382, 8.157, 4.0], [2.106, 4.135, 1.258], [8.13, 5.96, 1.556], [0.769, 0.071, 7.919], [0.019, 8.857, 1.503], [6.276, 9.012, 6.632], [4.883, 5.393, 6.682]]}}, "structure_relaxed_by_dft": {"cubic_cell_side_angstrom": 10.44, "positions_angstrom": {"Al": [[10.375, 4.541, 9.688], [0.182, 1.565, 0.018], [7.046, 3.362, 5.585], [3.879, 1.575, 1.722], [9.683, 7.927, 6.703], [3.2, 9.485, 1.865], [10.033, 4.755, 4.198], [3.046, 1.972, 9.135], [3.309, 10.237, 6.603], [2.367, 3.706, 4.25], [8.374, 5.832, 6.246], [6.046, 2.355, 8.043], [9.36, 7.32, 9.316], [5.486, 6.995, 2.026], [5.162, 3.957, 2.628], [6.832, 2.051, 0.518], [3.16, 6.738, 3.061], [7.655, 3.164, 2.856], [1.258, 8.393, 4.888], [1.749, 0.762, 4.183], [8.262, 10.037, 9.249], [9.299, 0.973, 2.684], [5.759, 4.794, 10.276], [3.3, 2.834, 6.583], [5.246, 10.324, 9.772], [10.225, 3.277, 6.646], [3.819, 7.878, 8.203], [1.988, 7.143, 0.195], [3.283, 5.218, 9.125], [1.913, 5.938, 6.076]], "O": [[0.325, 7.534, 10.315], [5.094, 3.116, 6.71], [10.135, 3.722, 8.251], [6.9, 0.478, 10.097], [2.627, 9.163, 7.827], [0.862, 7.352, 6.298], [8.902, 3.945, 5.592], [8.135, 1.857, 4.055], [9.386, 6.321, 4.801], [8.26, 2.042, 1.568], [6.682, 4.275, 1.561], [6.263, 6.427, 0.541], [2.916, 0.536, 2.83], [2.914, 2.363, 0.483], [6.553, 3.215, 9.589], [0.319, 3.278, 0.468], [9.473, 7.234, 2.341], [7.815, 7.596, 6.084], [1.23, 8.798, 3.175], [3.324, 4.525, 5.535], [4.934, 7.42, 6.716], [2.473, 2.174, 5.052], [2.462, 6.899, 4.62], [2.166, 6.225, 1.737], [1.073, 4.254, 3.193], [9.067, 5.632, 10.224], [8.379, 8.527, 10.15], [0.069, 0.536, 1.397], [6.289, 3.597, 3.995], [9.862, 9.166, 5.376], [10.017, 8.886, 8.148], [6.946, 7.173, 2.952], [2.034, 8.866, 0.774], [8.843, 9.695, 2.745], [2.98, 3.56, 8.272], [7.748, 10.069, 7.535], [4.157, 8.109, 2.445], [6.819, 5.039, 6.259], [2.741, 1.288, 7.353], [7.272, 9.741, 4.907], [1.56, 1.027, 9.477], [0.064, 1.145, 3.989], [4.621, 5.685, 2.913], [2.948, 6.123, 7.503], [4.9, 10.29, 6.047], [9.588, 0.754, 9.288], [8.839, 4.496, 2.88], [1.582, 5.264, 9.917], [3.462, 3.326, 2.824], [10.309, 1.468, 6.671], [0.864, 4.447, 5.683], [2.049, 9.93, 5.4], [4.036, 4.616, 0.339], [7.354, 2.077, 6.779], [3.453, 7.035, 9.706], [5.143, 5.252, 8.623], [5.509, 2.212, 1.747], [5.238, 8.994, 8.656], [4.318, 10.419, 0.819], [4.768, 1.383, 8.915], [9.213, 6.46, 7.725]], "Zr": [[8.626, 0.63, 5.603], [8.384, 8.161, 4.001], [2.11, 4.139, 1.262], [8.139, 5.962, 1.557], [0.758, 0.076, 7.935], [0.031, 8.863, 1.512], [6.272, 9.021, 6.635], [4.885, 5.395, 6.686]]}}, "run_times": ["melt and quench on the learned potential PET-MAD-S 1.6, 3 runs (99 atoms): 5,628 to 5,799 s each on 4 vCPUs (Intel Xeon).", "r²SCAN+rVV10 relaxation in VASP, 6 runs (96 to 99 atoms): 187 to 523 s each on 16 vCPUs (AMD EPYC).", "r²SCAN response to a field in VASP, 4 runs (96 to 99 atoms): 640 to 1,398 s each on 16 vCPUs (AMD EPYC, Intel Xeon).", "r²SCAN+rVV10 force constants in VASP, 4 runs (96 to 99 atoms): 363 to 1,020 s each on 16 vCPUs (AMD EPYC, Intel Xeon).", "r²SCAN+rVV10 elastic constants in VASP, 6 runs (96 to 99 atoms): 525 to 881 s each on 16 vCPUs (AMD EPYC, Intel Xeon).", "HSE06 levels in VASP, 4 runs (96 to 99 atoms): 138 to 170 s each on 16 vCPUs (AMD EPYC).", "r²SCAN optical spectrum in VASP, 4 runs (96 to 99 atoms): 312 to 599 s each on 16 vCPUs (AMD EPYC).", "melt and quench on the learned potential PET-MAD-S 1.6 (with VASP's single points, to correct its pressure), 3 runs (96 atoms): 6,686 to 6,760 s each on 4 vCPUs (AMD EPYC)."]}